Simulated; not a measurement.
{"property": "adsorption energy", "adsorbate": "phenol", "adsorbate_name": "phenol", "adsorbate_formula": "C6H6O", "surface": "bare NiAl(110)", "series": ["Adsorption of water and the alcohols, ROH, on bare NiAl(110), changing the group R", "Adsorption of substituted benzenes on bare NiAl(110), changing the substituent", "Adsorption of phenol on bare silicides and aluminides, changing the compound"], "definition": "The energy of the slab with one adsorbate, less those of the relaxed clean slab and the free adsorbate, so that a negative one means binding. It has no zero-point, thermal or spin–orbit term.", "method": "Plane-wave PAW DFT in our DFT code, with a dipole correction and Gaussian smearing of 0.2 eV, extrapolated to none. r²SCAN+rVV10 relaxed the slabs at a cutoff of 570 eV with a shifted 2×2 mesh, and their energies are single points with a Γ-centred 3×3 mesh. rev-vdW-DF2 and vdW-DF2 each relaxed the lowest structure and its references again, with no search of its own (so a looser form may be lower in it) and with the slab scaled to its own lattice, at 510 eV (570 for vdW-DF2). VASP 6.6.1 repeated the main single points at 600 eV, from two starts of the spins and with a free moment. Its slabs had real-space projectors, and each of their starts began with a rough run in RPBE. The free adsorbate is in a box, at Γ with 0.01 eV of smearing, relaxed from a conformer that the learned potential OrbMol chose. Our DFT code's cutoffs are the middle of a smooth edge, and its single points have its search for lower electronic states. The slab's runs have no spin.", "slab": "The slab was cut from the bulk crystal, with 4 atomic layers. The lowest 2 are held at the bulk's places. Its cell has 32 Ni and 32 Al, and one adsorbate on one side, which is 1.08 per nm².", "search": "The learned potential PET-MAD with D3 and another learned potential proposed poses from 240 starts and 64 further moves. DFT took a few steps in 10 trials, and went on to relax 4. The search was for the whole molecule, and didn't look for its reactions, whose products may lie much lower. Starts were put in contact, so a barrier may lie between the gas and a structure here.", "known_errors": "Against 16 measured energies of NH₃ and small organic molecules on Cu, Ag, Au and Pt, r²SCAN+rVV10 failed our check. It missed them by 0.22 eV on average (31% of their mean), always binding too strongly, and changes between like cases by 0.22 eV (42%). The other methods' errors in the energies were 11% in rev-vdW-DF2, 34% in vdW-DF2 and 55% in RPBE (4 cases). Against the RPA on its own structures, on Cu, Ru, Mo and TiN, r²SCAN+rVV10 bound molecules more strongly by 0.42 eV on average (44%, in 38 cases), and atoms and radicals by 0.45 eV (12%, in 17). rev-vdW-DF2 did so by 21% and 13%. In 70 random cases, two searches that were at least as thorough as this one differed by over 0.05 eV in five (by up to 1.2 eV, or about 50%), and in a sixth only one of them found a minimum with the molecule whole. So a lower structure is missed in a few per cent or more. In 25 cases, 1.3 to 2 times the area moved the energy by 0.02 eV on average (1%), and 0.19 at most. On ten metallic faces two more held layers moved CO's and O's energies by 0.06 eV on average (2%), and by 0.13 at most.", "adsorption_energy_eV": {"r²SCAN+rVV10": -0.77, "rev-vdW-DF2": -0.69, "vdW-DF2": -0.51, "r²SCAN+rVV10 in VASP": -0.78}, "agreement": "The 3 functionals agree on the sign. They span 0.26 eV, or 34% of r²SCAN+rVV10's value.", "log10_of_the_desorption_rate_per_s": {"about": "Only an estimate, which takes the binding energy for the barrier. Its prefactor of 1e16 per second is assumed, and could be off by two or three powers of ten. Each 0.1 eV of error in the energy is about another, and r²SCAN+rVV10 mostly binds too strongly, so the true rate is probably higher, and may lie outside the range. A reaction may come first.", "150 °C": {"r²SCAN+rVV10": 7, "range_over_the_functionals": [7, 10]}, "300 °C": {"r²SCAN+rVV10": 9, "range_over_the_functionals": [9, 12]}}, "in_r²SCAN+rVV10": {"geometry": {"about": "A bond here is a distance within 0.4 Å of the sum of two covalent radii, or 0.3 Å with H.", "binding": "Its O is bonded to 1 Al of the surface.", "bonds_to_the_surface": {"adsorbate O (which had bonds to 1 C and 1 H) to surface Al": {"ang": [2.19], "bond_index_ICOBI": [0.24]}}, "height_of_its_lowest_O_over_the_outermost_Al_and_Ni_ang": 2.38, "its_most_changed_bonds_free_and_adsorbed_ang": {"C–O": [[1.364, 1.396]], "O–H": [[0.962, 0.975]]}, "angles_free_and_adsorbed_deg": {"at its bonded O": [[108.9], [110.4]]}, "largest_move_in_the_slab_but_for_H_ang": {"Al": 0.12}, "shortest_distance_to_its_periodic_images_ang": 5.17}, "parts_of_the_energy_eV": {"straining_the_slab": 0.04, "straining_the_adsorbate": 0.04, "between_its_periodic_images_without_the_slab": -0.01, "joining_the_two_in_those_shapes": -0.84}, "rVV10's_term_within_the_whole_eV": -0.4, "bader_charges_e": {"net_on_the_adsorbate's_atoms": -0.1, "at_its_closest_bonds_before_and_after": {"adsorbate O (which had bonds to 1 C and 1 H)": [-1.15, -1.27], "surface Al": [1.51, 1.75]}}, "dipole_of_the_free_adsorbate_debye": 1.26, "work_function_clean_and_covered_eV": [4.87, 4.04], "other_relaxed_structures": [{"binding": "No atom of it is within bonding distance of the surface, and it has no ordinary hydrogen bond.", "energy_from_the_same_zero_eV": -0.68}], "structure": {"about": "In Å, from the slab's nearest atom, with z along the outward normal.", "cell_ang": [[11.43, 0.0, 0.0], [-5.715, 8.082, 0.0], [0.0, 0.0, 27.0]], "adsorbate": ["O 0.16 -0.26 2.17", "C 1.20 0.44 2.79", "C 0.98 1.79 3.01", "C 2.02 2.56 3.54", "C 3.24 1.97 3.83", "C 3.43 0.62 3.61", "C 2.41 -0.16 3.08", "H 0.36 -1.22 2.16", "H 0.02 2.23 2.77", "H 1.86 3.62 3.71", "H 4.05 2.58 4.22", "H 4.39 0.15 3.83", "H 2.55 -1.22 2.89"], "nearest_atoms_of_the_slab": ["Al 0.00 0.00 0.00", "Ni 1.45 -2.03 -0.33", "Ni -1.42 -2.03 -0.32", "Al 2.89 0.00 -0.15", "Ni 1.44 2.01 -0.32", "Ni -1.42 2.01 -0.32", "Al 0.01 4.04 -0.14", "Al 0.02 -4.04 -0.12", "Ni 4.30 -2.03 -0.32", "Al -2.85 -0.01 -0.13"]}}, "as_the_other_functionals_relaxed_it": {"rev-vdW-DF2": {"lattice_longer_by_percent": 0.8, "binding": "Its O is near enough to the surface's Al for a long or partial bond.", "distance_from_its_O_to_Al_ang": 2.29}, "vdW-DF2": {"lattice_longer_by_percent": 2.8, "binding": "No atom of it is within bonding distance of the surface, and it has no ordinary hydrogen bond.", "distance_from_its_O_to_Al_ang": 3.0}}, "orbital_levels_from_the_vacuum_eV": {"about": "An empty level within 1.2 eV of the vacuum is left out.", "r²SCAN+rVV10": {"free_adsorbate": {"highest_filled": -5.7}}}, "runs_below": "They are those on the slab with its adsorbate, and any that ran out of memory. The references' had like inputs, and are left out with their warnings. The first steps were stopped after six on purpose, which our DFT code can call a failure.", "run_times": ["relaxations with a learned potential, and not DFT (77 atoms): 38 s on one shared H100.", "search for poses with the learned potential PET-MAD-S 1.6.0 and D3 (77 atoms): 1,002 s on 16 vCPUs (AMD EPYC).", "r²SCAN+rVV10 first steps from several poses in our DFT code, 3 runs (77 atoms): 419 to 790 s each on 8 vCPUs (AMD EPYC, Intel Xeon).", "r²SCAN+rVV10 relaxation in our DFT code, 4 runs (77 atoms): 65 to 747 s each on 8 vCPUs (AMD EPYC, Intel Xeon).", "r²SCAN+rVV10 single point in our DFT code, 2 runs (77 atoms): 384 to 883 s each on 8 vCPUs (AMD EPYC, Intel Xeon).", "rev-vdW-DF2 relaxation in our DFT code (77 atoms): 446 s on 8 vCPUs (Intel Xeon).", "rev-vdW-DF2 single point in our DFT code (77 atoms): 87 s on 8 vCPUs (AMD EPYC).", "vdW-DF2 relaxation in our DFT code (77 atoms): 595 s on 8 vCPUs (AMD EPYC).", "vdW-DF2 single point in our DFT code (77 atoms): 153 s on 8 vCPUs (AMD EPYC)."]}